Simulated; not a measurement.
{"formula": "HfZrTiNi2Pd2As4", "space_group": "Pm", "property": "relaxed structure and formation energy", "method": {"name": "r²SCAN", "program": "dft", "known_error": "On compounds other than oxides and halides in our tests, it missed measured formation enthalpies by 0.06 eV per atom and volumes by 1.6% on average. Its competing phases and elements may have used any of our builds. Put on one zero, their energies agreed within 0.13 meV per atom in nine of ten, but about one magnetic run in fifty ended in another state."}, "notes": ["A learned potential took the relaxation's first steps, and DFT finished it. No distortion of lower symmetry was looked for, except any that an order of spins or orbitals brings, so the crystal may be unstable against one.", "The values with spin–orbit coupling rest on a further run, with no atom moved. All the others leave it out.", "The hull is built from a list of measured and predicted phases of these elements, in the same method. Most of those were relaxed by a learned potential and then loosely by DFT, which in a few left the potential's cell as it was.", "In our tests the cohesive energies of 22 transition metals missed by 0.4 eV per atom on average, and a compound carries its elements' errors in proportion.", "The states at the Fermi level are averaged over about 0.1 eV.", "A label such as Ni1 counts that element's sites, in the structure's order.", "The formation energy is relative to hcp Hf, ω-Zr (lower in r²SCAN than its usual form), ω-Ti (lower in r²SCAN than its usual form), ferromagnetic fcc Ni, fcc Pd (ferromagnetic in r²SCAN, unlike the real metal; the moments lower that metal by about 10 meV per Pd atom) and black As (not its usual form).", "Our list of phases has no other structure of this formula, so none was compared."], "structure": {"cell": {"a": 6.578, "b": 3.8, "c": 7.32, "beta": 90.67}, "sites": [["Hf", "1a", 0, 0, 0], ["Zr", "1a", 0.4919, 0, 0.8607], ["Ti", "1b", 0.9324, 0.5, 0.3828], ["Ni", "1a", 0.0799, 0, 0.6328], ["Ni", "1b", 0.8419, 0.5, 0.745], ["Pd", "1a", 0.6014, 0, 0.2555], ["Pd", "1b", 0.3027, 0.5, 0.1277], ["As", "1a", 0.2019, 0, 0.3351], ["As", "1a", 0.7195, 0, 0.5722], ["As", "1b", 0.2091, 0.5, 0.7797], ["As", "1b", 0.7174, 0.5, 0.0556]], "relaxed_in": "r²SCAN", "before_relaxation": {"source": "a calculated one from the Open Quantum Materials Database", "space_group": "Pm", "cell": {"a": 6.586, "b": 3.82, "c": 7.388, "beta": 90.55}, "sites": [["Hf", "1a", 0, 0, 0], ["Zr", "1a", 0.492, 0, 0.8607], ["Ti", "1b", 0.9319, 0.5, 0.38], ["Ni", "1a", 0.079, 0, 0.6312], ["Ni", "1b", 0.8383, 0.5, 0.7439], ["Pd", "1a", 0.6027, 0, 0.2546], ["Pd", "1b", 0.3016, 0.5, 0.1273], ["As", "1a", 0.2029, 0, 0.3346], ["As", "1a", 0.7166, 0, 0.5704], ["As", "1b", 0.2081, 0.5, 0.779], ["As", "1b", 0.7166, 0.5, 0.0549]]}}, "values": {"formation_energy_eV_per_atom": -0.817, "energy_above_hull_meV_per_atom": 25, "cohesive_energy_eV_per_atom": 4.97, "band_gap_eV": 0.0, "states_at_fermi_level_per_eV_per_atom": 0.15, "unenhanced_sommerfeld_coefficient_mJ_per_K2_per_mol_of_atoms": 0.35, "density_g_per_cm3": 8.6, "volume_Å3_per_atom": 16.63, "magnetic_order": "none", "formation_energy_with_spin_orbit_eV_per_atom": -0.816, "band_gap_with_spin_orbit_eV": 0.0, "states_at_fermi_level_with_spin_orbit_per_eV_per_atom": 0.15, "dimensions_of_bonding": 3, "is_polar": true, "nearest_neighbours_Å": {"Ni–As": 2.33, "Pd–As": 2.44, "Zr–As": 2.6, "Ti–As": 2.62, "Hf–As": 2.69}, "neighbours": {"Hf": "5 As (2 at 2.69, 1 at 2.78 and 2 at 2.86 Å), 3 Ni (1 at 2.75 and 2 at 2.85 Å), 3 Pd (2 at 2.90 and 1 at 3.24 Å), 2 Zr at 3.40 and 3.48 Å and 2 Ti at 3.42 Å [1 more As at 3.62 Å]", "Zr": "5 As (1 at 2.60, 2 at 2.72 and 2 at 2.79 Å), 3 Pd (1 at 2.97 and 2 at 3.01 Å), 3 Ni (2 at 3.11 and 1 at 3.17 Å), 2 Hf at 3.40 and 3.48 Å and 2 Zr at 3.80 Å", "Ti": "5 As (2 at 2.62, 2 at 2.75 and 1 at 2.77 Å), 3 Ni (1 at 2.72 and 2 at 2.80 Å), 3 Pd (2 at 3.03 and 1 at 3.09 Å) and 2 Hf at 3.42 Å [1 more As at 3.41 Å]", "Ni1": "4 As (1 at 2.33, 2 at 2.34 and 1 at 2.41 Å), 2 Ni at 2.60 Å, 1 Hf at 2.75 Å, 2 Ti at 2.80 Å and 1 Zr at 3.17 Å [NiAs₄ tetrahedron, angles 100 to 116°]", "Ni2": "4 As (2 at 2.42 and 2 at 2.43 Å), 2 Ni at 2.60 Å, 1 Ti at 2.72 Å, 2 Hf at 2.85 Å and 2 Zr at 3.11 Å [NiAs₄ tetrahedron, angles 104 to 112°]", "Pd1": "4 As (1 at 2.44, 2 at 2.52 and 1 at 2.70 Å), 2 Pd at 2.88 Å, 1 Zr at 2.97 Å, 2 Ti at 3.03 Å and 1 Hf at 3.24 Å [PdAs₄ tetrahedron, uneven bonds, angles 95 to 117°]", "Pd2": "4 As (2 at 2.53, 1 at 2.61 and 1 at 2.78 Å), 2 Pd at 2.88 Å, 2 Hf at 2.90 Å, 2 Zr at 3.01 Å and 1 Ti at 3.09 Å [PdAs₄ tetrahedron, uneven bonds, angles 92 to 122°]", "As1": "1 Ni at 2.33 Å, 3 Pd (2 at 2.53 and 1 at 2.70 Å), 2 Ti at 2.62 Å and 1 Hf at 2.78 Å", "As2": "3 Ni (1 at 2.41 and 2 at 2.42 Å), 1 Pd at 2.44 Å, 1 Zr at 2.60 Å and 2 Ti at 2.75 Å", "As3": "3 Ni (2 at 2.34 and 1 at 2.43 Å), 1 Pd at 2.61 Å, 2 Zr at 2.72 Å and 2 Hf at 2.86 Å", "As4": "1 Ni at 2.43 Å, 3 Pd (2 at 2.52 and 1 at 2.78 Å), 2 Hf at 2.69 Å, 1 Ti at 2.77 Å and 2 Zr at 2.79 Å"}, "shortest_distances_of_other_pairs_Å": {"Hf–Hf": 3.8, "Ti–Ti": 3.8}, "lowest_mixture_of_other_formulas": [{"formula": "Ti3Ni4As4", "space_group": "Pm", "share_of_atoms": 0.333, "formation_energy_eV_per_atom": -0.76, "structure_is_from": "OQMD"}, {"formula": "Hf3Pd4As4", "space_group": "Pm", "share_of_atoms": 0.323, "formation_energy_eV_per_atom": -0.847, "structure_is_from": "OQMD"}, {"formula": "Zr2Ni3As3", "space_group": "Pnma", "share_of_atoms": 0.162, "formation_energy_eV_per_atom": -0.861, "structure_is_from": "OQMD"}, {"formula": "Zr3Pd4As4", "space_group": "Pm", "share_of_atoms": 0.153, "formation_energy_eV_per_atom": -0.934, "structure_is_from": "OQMD"}, {"formula": "ZrAs", "space_group": "P6_3/mmc", "share_of_atoms": 0.017, "formation_energy_eV_per_atom": -1.332, "structure_is_from": "the Materials Project"}, {"formula": "HfPd3", "space_group": "P6_3/mmc", "share_of_atoms": 0.011, "formation_energy_eV_per_atom": -0.881, "structure_is_from": "the Materials Project"}], "energy_above_that_mixture_meV_per_atom": 25}, "notes_on_the_results": {"notes": ["Through its 5 As, Hf shares edges with 2 Hf, 2 Zr, 2 Ti, 3 Ni and 3 Pd, and corners with 4 Zr, 3 Ni and 5 Pd. Through its 5 As, Zr shares edges with 2 Hf, 2 Zr, 3 Ni and 3 Pd, and corners with 4 Hf, 4 Ti, 5 Ni and 3 Pd. Through its 5 As, Ti shares edges with 2 Hf, 2 Ti, 3 Ni and 3 Pd, and corners with 4 Zr, 3 Ni and 5 Pd. Through its 4 As, Ni1 shares edges with 1 Hf, 1 Zr, 2 Ti and 2 Ni, and corners with 3 Hf, 3 Zr, 2 Ni (Ni–As–Ni 109°) and 6 Pd. Through its 4 As, Ni2 shares edges with 2 Hf, 2 Zr, 1 Ti and 2 Ni, and corners with 2 Zr, 3 Ti, 2 Ni (Ni–As–Ni 104°) and 6 Pd. Through its 4 As, Pd1 shares edges with 1 Hf, 1 Zr, 2 Ti and 2 Pd, and corners with 3 Hf, 3 Zr, 2 Ti, 6 Ni and 2 Pd (Pd–As–Pd 98°). Through its 4 As, Pd2 shares edges with 2 Hf, 2 Zr, 1 Ti and 2 Pd, and corners with 2 Hf, 3 Ti, 6 Ni and 2 Pd (Pd–As–Pd 98°).", "No lower state came from starting with parallel or opposed spins.", "It has no gap, as the valence and conduction bands overlap, by at least 0.26 eV.", "With spin–orbit coupling it has no gap, as the valence and conduction bands overlap by at least 0.25 eV. Without it there is none, as they overlap by at least 0.26 eV. The two overlaps come from different k-points, so a change in them needn't all be the coupling's."]}, "run_times": {"relaxation_and_ground_state": ["The learned potential PET-OMat, first guess at the structure, which DFT may not use (11 atoms): 7 s on 4 vCPUs (AMD EPYC).", "r²SCAN single point, 4 runs (11 atoms): from 25 s (168 k-points, light settings) to 39 s (48 k-points, spin-polarised) on 4 vCPUs (Intel Xeon), summing to 2.2 min.", "r²SCAN single point, 8 runs: from 12 s (11 atoms, 168 k-points, spin-polarised, light settings) to 76 s (22 atoms, 96 k-points, spin-polarised, light settings) on 16 vCPUs, summing to 4.5 min.", "r²SCAN relaxation (11 atoms, 210 k-points, 5 steps): 31 s on 16 vCPUs (Intel Xeon).", "r²SCAN single point with band energies, 3 runs (11 atoms, 252 k-points): from 9 s (bands at 35 k-points) to 1.7 min (bands at 1,109 k-points) on 16 vCPUs, summing to 2.2 min.", "r²SCAN single point with band energies (11 atoms, 252 k-points, bands at 15 k-points): 55 s on 4 vCPUs (Intel Xeon).", "r²SCAN single point with density of states (11 atoms, 96 k-points, 768-point k-mesh for the density of states): 11 s on 16 vCPUs (AMD EPYC).", "r²SCAN+SOC single point with density of states (11 atoms, 96 k-points, 768-point k-mesh for the density of states): 2.1 min on 16 vCPUs (Intel Xeon).", "r²SCAN+SOC single point with band energies (11 atoms, 96 k-points, bands at 15 k-points): 14 s on 16 vCPUs (AMD EPYC).", "Together these used 2.8 vCPU-hours."]}}